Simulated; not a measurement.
{"formula": "Ba8P3NBr4", "space_group": "R-3m", "property": "Bader charges", "method": {"name": "r²SCAN+rVV10, with Bader's analysis of the density", "program": "our DFT code", "known_error": "In our tests on over 100 crystals, our DFT code's and VASP's mean charges of an element differed by 0.01 e in the median, and by about 0.3 e at most, in perchlorates, where our DFT code's match a calculation with all the electrons."}, "notes": ["A Bader charge is not an oxidation state: in a salt it's usually smaller, and in an alloy it also counts how the atoms share the space.", "Our own script averages the atoms' charges, and gives any maximum of the density on a bond between two like atoms of a non-metal or metalloid to those atoms.", "The remaining notes are on the crystal's structure and ground state.", "The gap in r²SCAN+rVV10 is typically 20 to 30% too narrow, by our tests."], "structure": {"cell": {"a": 9.076, "c": 23.511}, "sites": [["Ba", "6c", 0, 0, 0.2388], ["Ba", "18h", 0.1553, 0.8447, 0.5677], ["P", "9d", 0.5, 0, 0.5], ["N", "3b", 0, 0, 0.5], ["Br", "3a", 0, 0, 0], ["Br", "9e", 0.5, 0, 0]], "relaxed_in": "r²SCAN+rVV10", "starting_structure": "a calculated one from the Alexandria database"}, "values": {"mean_charges_e": {"Ba": 1.36, "P": -1.87, "N": -1.9, "Br": -0.84}, "mean_basin_volumes_Å3": {"Ba": 29.5, "P": 41.6, "N": 26.0, "Br": 43.1}}, "ground_state": {"method": "r²SCAN+rVV10", "program": "our DFT code", "energy_above_hull_meV_per_atom": 36, "magnetic_order": "none"}, "run_times": {"this_property": ["Our DFT code, r²SCAN+rVV10 single point with Bader charges (16 atoms, 4×4×4 k-mesh): 49 s on 4 vCPUs (Intel Xeon)."]}}